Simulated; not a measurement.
{"formula": "SrCuP2O7", "space_group": "P2_1/c", "property": "vacancy", "of": {"defect": "Cu vacancy", "charge": 0}, "method": {"name": "r²SCAN supercell, relaxed in a fixed cell", "program": "dft", "known_error": "In 25 pure metals the vacancy's energy was 0.3 eV from the measured one on average and up to 1.1 eV off, and five vacancies other than O's in compounds with a gap were 0.2 to 1.1 eV too low; no alloy or metallic compound was checked, and of magnetic compounds only two oxides, whose O vacancies were 0.3 and 0.9 eV too high."}, "notes": ["Only the neutral defect was calculated, though in a crystal with a gap a charged one may cost less.", "The remaining notes are on the crystal's structure and ground state.", "r²SCAN can choose the wrong magnetic order, or give one to a crystal that really has none."], "caution": "The crystal's structure or ground state is in some doubt; see the notes after the results.", "structure": {"cell": {"a": 5.417, "b": 8.116, "c": 13.504, "beta": 112.93}, "sites": [["Sr", "4e", 0.006, 0.1534, 0.218], ["Cu", "4e", 0.3241, 0.6451, 0.6137], ["P", "4e", 0.331, 0.1928, 0.0115], ["P", "4e", 0.404, 0.0377, 0.6597], ["O", "4e", 0.119, 0.1736, 0.9], ["O", "4e", 0.1757, 0.0606, 0.6957], ["O", "4e", 0.2747, 0.0939, 0.0978], ["O", "4e", 0.3165, 0.1166, 0.5424], ["O", "4e", 0.3381, 0.6253, 0.7663], ["O", "4e", 0.3793, 0.6628, 0.4778], ["O", "4e", 0.4784, 0.6401, 0.1504]], "relaxed_in": "r²SCAN", "starting_structure": "a measured one from the Crystallography Open Database"}, "values": {"formation_energy_with_its_atom_put_in_its_element_eV": null, "element_as": null, "change_of_net_moment_muB": null}, "ground_state": {"method": "r²SCAN", "program": "dft", "energy_above_hull_meV_per_atom": 0, "magnetic_order": "antiferromagnetic"}, "notes_on_the_results": {"notes": ["Its energy isn't settled. It changes the moments of atoms over 5.0 Å away by up to 0.8 μB, so the supercell has left the crystal's magnetic state. In a supercell of 88 atoms that repeats every 9.8 Å, the calculation gave 4.43 eV for the vacancy, against fcc Cu (space group Fm-3m). That is after 0.07 eV was taken off, by an estimate, for electrons or holes that crowd the bands. The cell's net moment changed by 0.81 μB. A lone vacancy's energy in this crystal may be very different, so nothing here counts as a value. A learned potential (PET-OMat) gave DFT its first guess. Four further starting structures for DFT had a new bond between two of the vacancy's anions. Those gave no clearly lower form.", "The remaining notes are on the crystal's structure and ground state.", "Without a U, the gap in r²SCAN of a compound with moments on an open d shell can be several times too narrow."]}, "run_times": {"this_property": ["The learned potential PET-OMat, relaxations of a supercell with a vacancy (87 atoms, 1 defect position): 2.7 min on 16 vCPUs (AMD EPYC).", "r²SCAN relaxation in a fixed cell, 7 runs (8 k-points, spin-polarised): from 89 s (88 atoms, 6 steps) to 6.2 min (87 atoms, 19 steps) on 16 vCPUs (AMD EPYC), summing to 25 min.", "r²SCAN single point, 10 runs (spin-polarised): from 16 s (44 atoms, 16 k-points) to 1.8 min (87 atoms, 18 k-points) on 16 vCPUs, summing to 9.1 min.", "Together these used 9.8 vCPU-hours.", "Its runs, timed or not, include those on the perfect crystal, but not any shared ones behind its element's energy."]}}